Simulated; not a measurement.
{"formula": "MgIn2SnAs4", "space_group": "I-42m", "property": "point defect", "of": {"defect": "Sn on In's site"}, "method": {"name": "HSE06 supercell at one k-point, with the atoms held where r²SCAN+rVV10 left them after a search in PBEsol, and corrected for its size", "program": "VASP 6.6.1, with our DFT code for the band gap and the permittivities, and pydefect 0.10.1 for the correction", "known_error": "This sort of defect wasn't checked systematically, but donors' levels deeper than 0.1 eV were 0.3 eV from measured ones on average, and anion vacancies' 0.5 eV."}, "notes": ["Charges from +1 to −1 were calculated, in a supercell of 48 atoms whose images lie 11.3 Å apart. There, at one mean-value k-point, away from Γ, VASP relaxed eleven defect structures with PBEsol, and then, with r²SCAN+rVV10, the best at each charge that the defect held. A relaxation stops, often at its first step in the second functional, once it is predicted to gain under 4 meV more in the first or 8 meV in the second, and that gain is counted. One that runs out of steps may have up to 50 meV left. The size correction (after Kumagai and Oba) uses a static permittivity of 13.5 to 13.7 by axis.", "Only the nearest neighbours are listed, so longer bonds may be left out.", "A shallow level's depth isn't the hybrid's own, since the model takes its mass and permittivity from the study in r²SCAN."], "caution": "The crystal's structure or ground state is in some doubt; see the notes after the results.", "structure": {"cell": {"a": 6.075, "c": 12.02}, "sites": [["Mg", "2a", 0, 0, 0], ["In", "4d", 0, 0.5, 0.25], ["Sn", "2b", 0, 0, 0.5], ["As", "8i", 0.2493, 0.2493, 0.1229]], "relaxed_in": "r²SCAN+rVV10", "starting_structure": "a calculated one, made by putting other elements into a structure from the Materials Project or the Crystallography Open Database and relaxing it with the learned potential PET-OMat"}, "values": {"host_band_gap_eV": 0.92, "stable_charges": [1, 0], "transition_levels": [{"charges": "+1/0", "above_valence_band_eV": 0.92, "below_conduction_band_eV": 0.0, "kind": "shallow donor"}]}, "ground_state": {"method": "r²SCAN+rVV10", "program": "our DFT code", "energy_above_hull_meV_per_atom": 0, "magnetic_order": "none"}, "notes_on_the_results": {"notes": ["VASP then ran HSE06 on two of the defect's structures and on the perfect cell, with the atoms held. Those are the states that were stable in r²SCAN or might become so, and the hybrid hasn't tested any other charge. The valence-band top is the perfect cell's highest level, moved by r²SCAN's step from its k-point to the true top, and the gap of 0.9 eV is HSE06's by our DFT code. These values leave out spin–orbit coupling, which narrows the ground state's gap by 0.10 eV.", "As the Fermi level rises through the gap, the defect's charge goes from +1 to 0. (+1/0) is shallow: no deeper state of its electron was found, and a hydrogen-like model with a calculated band mass of 0.077 free-electron masses binds it by under 0.01 eV. No negative state was found to be stable in the gap.", "Counting from the valence-band top, the study from r²SCAN+rVV10's energies, in the same gap, has (+1/0) shallow, under 0.01 eV from the conduction-band bottom by a hydrogen-like model.", "At a charge of +1, it has 4 As at 2.63 Å, where In had 4 As at 2.64 Å.", "The remaining notes are on the crystal's structure and ground state.", "At its size, the gap in r²SCAN+rVV10 is typically 20 to 40% too narrow, by our tests, and can be under half the real one."]}, "run_times": {"this_property": ["Our DFT code, r²SCAN single point, 2 runs (8 atoms): 7 s (75 k-points) and 7 s (200 k-points) on 4 vCPUs.", "Our DFT code, r²SCAN single point with band energies, 3 runs (8 atoms): from 8 s (5×5×5 k-mesh, bands at 3 k-points) to 20 s (5×5×5 k-mesh, bands at 70 k-points) on 4 vCPUs, summing to 36 s.", "Our DFT code, HSE06 single point (8 atoms, 75 k-points): 20 s on 16 vCPUs (AMD EPYC).", "Our DFT code, r²SCAN DFPT Γ-point phonons, permittivity and Born charges with their ground state (8 atoms, 200 k-points, further k-points of its own for the field's response): 6 s on one H100 GPU.", "pydefect, finite-size charge corrections, 13 runs: 2 to 3 s each on 4 vCPUs (AMD EPYC), summing to 27 s.", "Its runs, timed or not, include those on the perfect crystal, and the semilocal search for the defect's structures."]}}